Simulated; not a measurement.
{"formula": "CoNi", "space_group": "I4_1/amd", "property": "magnetocrystalline anisotropy and orbital moments", "method": {"name": "r²SCAN with spin–orbit coupling, in the projected form, by second variation, summed by tetrahedra", "program": "dft", "known_error": "On 20 ferromagnetic metals in our tests, given their measured structures and orders, it had the measured easy direction for 16 and the anisotropy constant within a factor of two for 10, but another order can reverse its sign. r²SCAN has no unique form for spins that can tilt. On 60 random magnets with small cells, in the DFT code but with smearing, older PAW data and coarser k-meshes, the spin–orbit part in its multicollinear form, which we trust less, differed from the projected form's by a median of 21%, and had the other sign for 6. In the projected form, second variation came within 10% of self-consistent runs for 56 of the 58 of those that had both."}, "notes": ["The anisotropy is for 0 K, and includes the dipolar energy. We haven't tested the orbital moments against measurements.", "The remaining notes are on the crystal's structure and ground state.", "r²SCAN puts the magnetic metals Cr, Fe and Co too low in energy beside many of their compounds, so one that has been made can seem unstable, most of all where that element is among its competing phases.", "r²SCAN can give a metal moments that are too large, or that the real one lacks, and can choose the wrong order."], "caution": "Some of these results are doubtful; see the notes after them.", "values": {"anisotropy_constant_MJ_per_m3": -0.065, "anisotropy_energy_meV_per_magnetic_atom": -0.0043, "easy_plane_at_right_angles_to": "c", "direction_is_clear_of_the_k_point_error": false, "spin_magnetisation_T": 1.4, "orbital_moments_μB": {"spins along c": {"Co": 0.077, "Ni": 0.039}, "spins along a": {"Co": 0.075, "Ni": 0.047}}}, "measured": ["Measured on Co0.5Ni0.5 (alloy, Fm-3m): magnetic anisotropy constant -0.0108 MJ/m³ (293 K, K1; composition in %).", "Measured on CoNi (alloy, Fm-3m): saturation moment per atom 1.235 μB (magnetic induction).", "Measured on Co0.5Ni0.5 (alloy, fcc, Fm-3m): saturation moment per atom 1.173 μB (298 K).", "Measured on Co0.5Ni0.5 (alloy, Fm-3m): saturation moment per atom 1.14 μB."], "structure": {"origin_choice": 2, "cell": {"a": 3.559, "c": 6.71}, "sites": [["Co", "4a", 0, 0.75, 0.125], ["Ni", "4b", 0, 0.25, 0.375]], "relaxed_in": "r²SCAN", "starting_structure": "a calculated one from the Alexandria database"}, "ground_state": {"method": "r²SCAN", "program": "dft", "energy_above_hull_meV_per_atom": 17, "magnetic_order": "ferromagnetic"}, "notes_on_the_results": {"notes": ["Spin–orbit coupling is added to the collinear state by second variation. In r²SCAN the spin moments within atomic spheres are Co 1.99, Ni 0.75 μB. The magnetic atoms are taken to be those of Co and Ni.", "The spins come out lying in the plane at right angles to c. Along c they cost 0.0043 meV per magnetic atom more, so K = −0.065 MJ/m³, to within about 0.044 from the k-points and how they are summed. K is too near its error, so which direction is easier isn't settled.", "In meV per magnetic atom, the energy along a less that along c is made of −0.0098 from spin–orbit coupling in second variation with smearing, +0.0036 from removing the smearing and +0.0019 from the dipolar fields between the atoms (without a sample's shape). Half the change in each element's spin–orbit energy is Co +0.0492, Ni −0.0589. That splits what two elements cause together equally between them, and would add up to the first part if second order were exact.", "Orbital moments are means over a site's atoms, projected on orthogonalised (Löwdin) atomic orbitals, in second variation, and positive where parallel to the atom's spin.", "The anisotropy field 2|K|/M would be 0.118 T, but no field, magnetic hardness or energy product is given as a value, since K's sign isn't settled.", "The elements' parts nearly cancel, so second variation may be far off a self-consistent result.", "The dipolar part is summed over the spin density of the run without spin–orbit coupling. It leaves out each atom's field on itself, taking an atom to be all the points that lie nearest to it.", "In its projected form, r²SCAN sees the spin density only along the direction that is being tested, so a tilt of the spins away from that direction has no exchange field.", "The finest k-mesh has 6,912 points. The directions' energies are summed on it by tetrahedra, which have no smearing but converge more slowly with the k-mesh. The density, the spin and orbital moments and the elements' shares have a Gaussian smearing of 0.1 eV. The PAW data and the cutoff, of 561 eV, are the defaults of the DFT code.", "The remaining notes are on the crystal's structure and ground state.", "The crystal lies 17 meV per atom above another structure of this formula, one from our own calculations in space group Pmma."]}, "run_times": {"this_property": ["r²SCAN single point (4 atoms, 864 k-points, spin-polarised): 12 s on 4 vCPUs (Intel Xeon).", "NumPy and SciPy, dipolar sum over the spin density: 2 s on 4 vCPUs (Intel Xeon).", "r²SCAN single point with force-theorem magnetic anisotropy, continued from the converged state (4 atoms, 864 k-points, 6,912-point k-mesh for the non-self-consistent bands, spin-polarised): 74 s on 4 vCPUs (Intel Xeon).", "Together these used 5.9 vCPU-minutes."]}}